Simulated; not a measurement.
{"title": "On bare β-Ga₂O₃(010), TiCl₄ converts the oxide: one Ga atom leaves with Cl ligands, and the rest of the reagent stays", "sort": "conversion", "process": "A model of a step in thermal atomic layer etching. Materials and reagents are varied systematically, so this pair needn't be a known or workable etch.", "surface": "bare β-Ga₂O₃(010). The reacting atom is one of the top Ga atoms, chosen for its low coordination. It starts with 3 O as neighbours.", "notation": "Each energy is that of its equation's right side less the left, so it's negative where energy is released. What isn't in square brackets is a gas.", "series": [{"series": "On oxides, TiCl₄ converts the oxide: a metal atom leaves with Cl ligands, and the rest of the reagent stays", "what_changes": "the surface", "here": "bare β-Ga₂O₃(010)"}, {"series": "On bare β-Ga₂O₃(010), a reagent converts the oxide: one Ga atom leaves with Cl ligands, and the rest of the reagent stays", "what_changes": "the reagent", "here": "TiCl₄"}, {"series": "On bare β-Ga₂O₃(010), MCl₄ converts the oxide: one Ga atom leaves with Cl ligands, and the rest of the reagent stays", "what_changes": "the central atom M", "here": "Ti"}], "method": {"slab": "The slab was cut from the bulk crystal, with 6 planes, of which the lowest 2 are held. Its back is bare and relaxed. For this record DFT relaxed all but the 40 held atoms of the slab's 120 (Ga₄₈O₇₂), in a periodic cell of 11.59 by 12.21 Å at 104° (1.37 nm²) that is 27.5 Å high.", "dft": "Plane-wave PAW DFT in our DFT code, with a cutoff of 570 eV (around which the plane waves fade out), the Γ point alone, Gaussian smearing of 0.02 eV and a dipole correction. Each gas is one molecule in a box, at the same cutoff. Structures were converged on r²SCAN+rVV10's own forces, to 0.03 eV/Å unless a doubt says otherwise, by our optimiser, in which a learned potential only chooses the next point. Each energy is then a single point with a search for lower electronic states, magnetic ones included. The values in HSE06-D3(BJ), rev-vdW-DF2, RPBE and ωB97M-V are such single points on r²SCAN+rVV10's structures, and not those methods' own minima or saddles. RPBE has no dispersion term, so can put a state that dispersion binds, as it does a large adsorbed molecule, far too high.", "search": "Each changed surface was searched with the potential PET-MAD-S 1.6, learned from r²SCAN without spin, with D3(BJ) added, in 432 relaxations from random starts, short hot dynamics, ligands placed anew and hops of anions. Only forms in which every ligand is whole and bonded to some metal atom or the new centre, and no other metal atom has moved by over 1.6 Å, were counted. Those counts include a deeper search, from new starts and with more moves of anions, for the surface with 1 Ti in place of its Ga atom, and 1 Cl adsorbed. Molecules' shapes and spins were searched with the learned potential OrbMol-v2. DFT relaxed the lowest one or few of each, and its own lowest is given. A lower form may exist."}, "known_errors": ["This sort of step hasn't been checked against measurements on surfaces.", "A search with twice the effort and another seed led DFT to a form of one of the changed surfaces over 0.1 eV lower in 11 of 46 repeated cases (by up to 1.33 eV). Those repeats were made without any deeper search. On halides, slabs with 1.5 to 2.1 times the atoms changed 12 cases' energies by 0.076 eV on average (2.1% of their mean size), and by at most 0.22. VASP, on the same structures and where it found the same total moments, changed 26 cases' energies by 0.035 eV on average (1.3% of their mean size), and by at most 0.18. A finer k-mesh changed 24 cases' energies by 0.007 eV on average (0.2% of their mean size), and by at most 0.08.", "With two or more ligands on the atom, one search alone can miss a far lower form. ", "Molecules and crystals passed our check of the changes between like cases, against measured or tabulated enthalpies, which include the vibrations that these energies lack. r²SCAN+rVV10's mean errors, with their shares of the enthalpies' mean size, were 0.17 eV (5%) for 19 sublimations of halides, 0.10 eV (9%) for 13 gaseous dimers and adducts, 0.31 eV (33%) for 9 gas reactions that each exchange two to four F for Cl (half of it from InF₃ alone) and 0.33 eV (35%) for 4 reactions that form gaseous acetylacetonates. In the first two groups its values mostly lie above the enthalpies. On r²SCAN+rVV10's structures the four shares were 4, 8, 50 and 52% in HSE06-D3(BJ); 11, 10, 39 and 46% in rev-vdW-DF2; 43, 42, 41 and 53% in RPBE; 4, 5, 35 and 24% in ωB97M-V.", "Energies are electronic ones, extrapolated to no smearing, with no zero-point, thermal or entropy terms and no spin–orbit coupling. They hold for this slab and coverage, and the slab's size wasn't varied for this case.", "These are differences between minima. No barrier was calculated, nor any decomposition of the ligands, and each gas is the one written molecule, though some would condense or form larger ones.", "A conversion counts from the free reagent and the bare surface, so it includes the binding of all that stays. The merely adsorbed reagent may lie far lower, so a negative value doesn't show that the oxide is etched."], "values": [{"quantity": "energy of the conversion", "definition": "[the starting surface] + TiCl₄ → [the surface with 1 Ti in place of its Ga atom, and 1 Cl adsorbed] + GaCl₃", "eV": {"r²SCAN+rVV10": -2.03, "HSE06-D3(BJ)": -2.27, "rev-vdW-DF2": -1.93, "RPBE": -1.8, "ωB97M-V": -2.28}, "agreement": "The 4 methods with dispersion agree on the sign, and span 0.35 eV, or 17% of r²SCAN+rVV10's value. RPBE, without dispersion, has the same sign as r²SCAN+rVV10."}], "states": {"about": "All of these are r²SCAN+rVV10's, unless a key names another method. An atom's number is its place in the cell, and a bonded neighbour is any atom within about 1.3 times the sum of the covalent radii. A slab's gap and edges are those of the whole thin slab at its k-points, surface states and underside included, so they aren't the material's own. Where a molecule has no bound empty level, its LUMO is a state of its box. The dipole is the whole cell's, and is positive where its positive end is on top. Numbers differ from state to state. Positions are those of the reacting atom, its ligands and their bonded neighbours, or of the atoms around a vacancy, with the vacuum along +z.", "each": [{"state": "the starting surface", "formula": "Ga₄₈O₇₂", "bonded_neighbours_Å": {"Ga104": "O111 1.73, O116 1.79, O98 1.83"}, "bonds_that_tie_it_to_the_surface_Å": {"Ga104": [1.73, 1.79, 1.83]}, "bader_charges_e": {"Ga104": 1.85}, "gap_eV": {"r²SCAN+rVV10": 1.92, "HSE06-D3(BJ)": 3.11}, "band_edges_from_the_vacuum_eV": {"r²SCAN+rVV10": {"highest_filled": -6.41, "lowest_empty": -4.48}, "HSE06-D3(BJ)": {"highest_filled": -7.19, "lowest_empty": -4.08}}, "dipole_e_Å": 0.0, "positions_Å": "O98 4.44 11.78 12.22; Ga104 4.29 10.41 13.43; O111 2.68 9.92 13.80; O116 5.84 9.57 13.76"}, {"state": "TiCl₄", "formula": "TiCl₄", "bonded_neighbours_Å": {"Ti1": "Cl3 2.17, Cl4 2.17, Cl5 2.17, Cl2 2.17"}, "bader_charges_e": {"Ti1": 2.03, "Cl5": -0.51}}, {"state": "the surface with 1 Ti in place of its Ga atom, and 1 Cl adsorbed", "formula": "Ga₄₇TiO₇₂Cl", "other_starts_relaxed_by_dft_lie_higher_by_eV": [0.0, 0.0, 0.02], "bonded_neighbours_Å": {"Ti120": "O110 1.72, O98 1.81, O115 1.86, O109 2.49, Cl121 2.52"}, "bonds_that_tie_it_to_the_surface_Å": {"Ti120": [1.72, 1.81, 1.86, 2.49]}, "ligands'_bonds_to_metal_atoms_Å": ["Cl: Cl121–Ga102 2.31, Cl121–Ti120 2.52"], "bader_charges_e": {"Ti120": 2.23, "Cl121": -0.62}, "gap_eV": {"r²SCAN+rVV10": 1.98, "HSE06-D3(BJ)": 3.16}, "band_edges_from_the_vacuum_eV": {"r²SCAN+rVV10": {"highest_filled": -6.38, "lowest_empty": -4.39}, "HSE06-D3(BJ)": {"highest_filled": -7.15, "lowest_empty": -3.98}}, "dipole_e_Å": 0.03, "positions_Å": "O98 4.50 11.79 12.13; Ga102 7.14 13.02 13.78; O109 3.23 13.24 13.84; O110 2.87 10.18 13.74; O115 5.63 9.67 13.59; Ti120 4.37 11.03 13.77; Cl121 6.00 11.92 15.47"}, {"state": "GaCl₃", "formula": "GaCl₃", "bonded_neighbours_Å": {"Ga1": "Cl4 2.10, Cl3 2.10, Cl2 2.10"}, "bader_charges_e": {"Ga1": 1.61, "Cl2": -0.54, "Cl3": -0.54, "Cl4": -0.54}, "homo_lumo_gap_eV": {"r²SCAN+rVV10": 5.66, "HSE06-D3(BJ)": 6.61}, "positions_Å": "Ga1 7.93 8.04 7.93; Cl2 7.78 6.52 9.37; Cl3 6.42 9.49 7.78; Cl4 9.58 8.11 6.63"}]}, "run_times": ["r²SCAN+rVV10 relaxation in our DFT code, with the learned potential PET-MAD choosing the steps, 5 runs (120 to 121 atoms): 53 to 117 s each on 16 vCPUs (AMD EPYC, Intel Xeon).", "r²SCAN+rVV10 single point in our DFT code, with a search for lower electronic states, 5 runs (120 to 121 atoms): 66 to 155 s each on 16 vCPUs (AMD EPYC).", "search for low forms with the learned potential PET-MAD and D3(BJ), 4 runs (121 to 122 atoms): 1,533 to 3,178 s each on 16 vCPUs (AMD EPYC).", "search for low forms with the learned potential PET-MAD and D3(BJ) (120 atoms): 2,287 s on 32 vCPUs (AMD EPYC).", "rev-vdW-DF2 single point in our DFT code, with a search for lower electronic states, 2 runs (120 to 121 atoms): 42 to 61 s each on 16 vCPUs (AMD EPYC).", "RPBE single point in our DFT code, with a search for lower electronic states, 2 runs (120 to 121 atoms): 30 to 43 s each on 16 vCPUs (AMD EPYC).", "HSE06-D3(BJ) single point in our DFT code, with a search for lower electronic states, 2 runs (120 to 121 atoms): 12 to 23 s each on one H200.", "ωB97M-V single point in our DFT code, with a search for lower electronic states, 2 runs (120 to 121 atoms): 27 to 37 s each on one H200.", "search for a molecule's low forms with the learned potential OrbMol-v2, 2 runs (4 to 5 atoms): 16 to 20 s each on 8 vCPUs (AMD EPYC).", "r²SCAN+rVV10 relaxation of a molecule in our DFT code, with the learned potential OrbMol-v2 choosing the steps, 2 runs (4 to 5 atoms): 15 to 19 s each on 16 vCPUs (AMD EPYC).", "r²SCAN+rVV10 single point of a molecule in our DFT code, with a search for lower electronic states, 2 runs (4 to 5 atoms): 33 to 44 s each on 8 vCPUs (AMD EPYC).", "rev-vdW-DF2 single point of a molecule in our DFT code, with a search for lower electronic states, 2 runs (4 to 5 atoms): 19 to 27 s each on 8 vCPUs (AMD EPYC).", "RPBE single point of a molecule in our DFT code, with a search for lower electronic states, 2 runs (4 to 5 atoms): 11 to 12 s each on 8 vCPUs (AMD EPYC).", "HSE06-D3(BJ) single point of a molecule in our DFT code, with a search for lower electronic states (5 atoms): 10 s on one H100.", "ωB97M-V single point of a molecule in our DFT code, with a search for lower electronic states (5 atoms): 16 s on one H200.", "HSE06-D3(BJ) single point of a molecule in our DFT code, with a search for lower electronic states (4 atoms): 27 s on 8 vCPUs (AMD EPYC).", "ωB97M-V single point of a molecule in our DFT code, with a search for lower electronic states (4 atoms): 56 s on 8 vCPUs (AMD EPYC)."]}